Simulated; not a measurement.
{"formula": "Ni5GeTe2", "space_group": "I4/mmm", "property": "relaxed structure and formation energy", "method": {"name": "r²SCAN+rVV10", "program": "dft", "known_error": "On layered crystals in our tests, it missed measured formation enthalpies by 0.08 eV per atom and volumes by 1.9% on average. Its competing phases and elements may have used any of our builds. Put on one zero, their energies agreed within 0.13 meV per atom in nine of ten, but about one magnetic run in fifty ended in another state."}, "notes": ["A learned potential took the relaxation's first steps, and DFT finished it. No distortion of lower symmetry was looked for, except any that an order of spins or orbitals brings, so the crystal may be unstable against one.", "The values with spin–orbit coupling rest on a further run, with no atom moved and the spins started along c. All the others leave it out.", "The hull is built from a list of measured and predicted phases of these elements, in the same method. Most of those were relaxed by a learned potential and then loosely by DFT, which in a few left the potential's cell as it was.", "In our tests the cohesive energies of 22 transition metals missed by 0.4 eV per atom on average, and a compound carries its elements' errors in proportion.", "The states at the Fermi level are averaged over about 0.1 eV.", "A label such as Ni1 counts that element's sites, in the structure's order.", "The formation energy is relative to ferromagnetic fcc Ni, diamond Ge and trigonal Te.", "Our list of phases has no other structure of this formula, so none was compared."], "caution": "Some of these results are doubtful; see the notes after them.", "structure": {"cell": {"a": 3.64, "c": 19.217}, "sites": [["Ni", "2a", 0, 0, 0], ["Ni", "8g", 0, 0.5, 0.0868], ["Ge", "2b", 0, 0, 0.5], ["Te", "4e", 0, 0, 0.175]], "relaxed_in": "r²SCAN+rVV10", "before_relaxation": {"source": "a guess, made by putting other elements into another crystal's structure, and relaxing or resizing it with learned potentials", "space_group": "I4/mmm", "cell": {"a": 3.679, "c": 19.08}, "sites": [["Ni", "2a", 0, 0, 0], ["Ni", "8g", 0, 0.5, 0.0863], ["Ge", "2b", 0, 0, 0.5], ["Te", "4e", 0, 0, 0.174]]}}, "values": {"formation_energy_eV_per_atom": -0.255, "energy_above_hull_meV_per_atom": 0, "cohesive_energy_eV_per_atom": 4.46, "band_gap_eV": 0.0, "states_at_fermi_level_per_eV_per_atom": 0.49, "unenhanced_sommerfeld_coefficient_mJ_per_K2_per_mol_of_atoms": 1.15, "density_g_per_cm3": 8.1, "volume_Å3_per_atom": 15.92, "magnetic_order": "antiferromagnetic", "kind_of_order_is_decided_in_this_method": false, "net_moment_μB_per_formula_unit": 0.0, "formation_energy_with_spin_orbit_eV_per_atom": -0.251, "band_gap_with_spin_orbit_eV": 0.0, "states_at_fermi_level_with_spin_orbit_per_eV_per_atom": 0.51, "dimensions_of_bonding": 2, "is_polar": false, "nearest_neighbours_Å": {"Ni–Ge": 2.47, "Ni–Ni": 2.47, "Ni–Te": 2.49}, "neighbours": {"Ni1": "8 Ni at 2.47 Å and 4 Ge at 2.57 Å [cuboctahedron]", "Ni2": "6 Ni (2 at 2.47 and 4 at 2.57 Å), 2 Ge at 2.47 Å and 2 Te at 2.49 Å", "Ge": "12 Ni (8 at 2.47 and 4 at 2.57 Å) [cuboctahedron]", "Te": "4 Ni at 2.49 Å"}, "shortest_distances_of_other_pairs_Å": {"Ge–Ge": 3.64}, "lowest_mixture_of_other_formulas": [{"formula": "Ni3Ge", "space_group": "Pm-3m", "share_of_atoms": 0.5, "formation_energy_eV_per_atom": -0.264, "structure_is_from": "the Materials Project"}, {"formula": "NiTe", "space_group": "R3m", "share_of_atoms": 0.5, "formation_energy_eV_per_atom": -0.208, "structure_is_by_analogy": true}], "energy_above_that_mixture_meV_per_atom": -19}, "notes_on_the_results": {"notes": ["The strongest bonds, judged by their lengths, form layers, and the shortest contact between those is Te–Te at 3.87 Å.", "The relaxed crystal is itself among the listed phases, one built by analogy with a form of Ni₅GeSe₂.", "The magnetic order is undecided, since the lowest states are too close to rank with confidence. Only some starts reach its moments, and DFT often gives such a metal moments that the real one lacks, so this one's may not be real.", "The moments vanish in a run with spin–orbit coupling, so the magnetic order that is given may exist only without it."]}, "run_times": {"relaxation_and_ground_state": ["The learned potential PET-OMat, first guess at the structure, which DFT may not use (8 atoms): 14 s on 4 vCPUs (AMD EPYC).", "r²SCAN+rVV10 single point, 9 runs (8 atoms): from 8 s (256 k-points, light settings) to 36 s (256 k-points, spin-polarised, light settings) on 4 vCPUs (AMD EPYC), summing to 2.7 min.", "r²SCAN+rVV10 single point, 8 runs (16 atoms, 128 k-points, spin-polarised, light settings): 11 to 21 s each on 16 vCPUs (AMD EPYC), summing to 2.1 min.", "r²SCAN+rVV10 relaxation, 3 runs (8 atoms): from 11 s (288 k-points, 7 steps) to 33 s (675 k-points, spin-polarised, 6 steps) on 16 vCPUs (AMD EPYC), summing to 58 s.", "r²SCAN+rVV10 single point with band energies (8 atoms, 675 k-points, bands at 157 k-points, spin-polarised): 32 s on 16 vCPUs (AMD EPYC).", "r²SCAN+rVV10 single point with density of states, 2 runs (8 atoms, 144 k-points, 1,152-point k-mesh for the density of states, spin-polarised): 22 to 25 s each on 16 vCPUs (AMD EPYC).", "r²SCAN+rVV10+SOC single point with density of states (8 atoms, 144 k-points, 1,152-point k-mesh for the density of states): 46 s on 16 vCPUs (AMD EPYC).", "Together these used 95 vCPU-minutes."]}}